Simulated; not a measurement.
{"material": "In(101) on ZnGa₂O₄(001) (spinel structure)", "family": "metal films on oxides and halides", "design": {"metal": "In(101)", "substrate": "ZnGa2O4(001)"}, "interface": "In(101) on ZnGa₂O₄(001) (spinel structure)", "metal_structure": "body-centred tetragonal", "model": "A clean film on a clean face, at 0 K. It is strained to a common cell with at least six of its atoms to a layer, and never to a smaller one or a multiple of that, even where the two lattices match, so it usually meets the face at many different sites. The work of adhesion is the work to part them, or twice the metal's surface energy if that is less. The contact angle follows from it by the Young–Dupré equation.", "method": "r²SCAN+rVV10 with PAW at 450 eV, in the DFT code. The learned potential PET-MAD searched for the face's reconstruction and the film's placing, and DFT relaxed the lowest that it found, with the ceramic's lower half held and the film's outer layers rigid. There is no dipole correction. Each material's crystal and surface energy, and an insulator's band edges, were calculated once beforehand, and aren't among this design's timed runs.", "check_against_measurements": {"summary": "The work of adhesion was compared with published wetting, mostly read at second hand (Harding 1970, Ogino 1973, Li 1992, Gladkikh 2015, and others). Nearly all is of liquid drops, whose works were divided by 0.78, the median ratio of the liquids' measured tensions to the calculated surface energies. On 46 pairs, changes were 0.73 J/m² off, against 0.84 for predicting none, but changes of substrate alone were no better than predicting none, and Fe, Co and Ni on silica came out about 1 J/m² too low. So the least change is supported only for a change of metal. A single contact angle, fitted to all pairs, does better, at 0.60. Pairs that reacted in the laboratory were left out, though some are allowed here, such as Ti on MgO. The angle was not scored, and the height and the barrier are unchecked. Three pairs that were found later, on Y₂O₃ and BaTiO₃, were missed by 0.4 to 0.6 J/m², and leave those figures nearly as they are. Only 16 of the listed crystals were compared, so the rest are unchecked, as are films of Sb, Bi and compounds.", "properties": {"work of adhesion": {"bar": "missed, with an error in a change of 0.73 J/m² where at most 0.45 was allowed, and 73% of signs right where 80% were needed", "least_change_taken_as_resolved": "0.8 J/m²"}}, "failed": {"a work of adhesion's change between two substrates": "an error in a change of 0.68 J/m², against a bar of 0.45 and 0.60 for predicting no change"}}, "warnings": ["This face is polar, so half of its outermost plane was moved to the slab's other side. A real one may be compensated otherwise.", "A barrier below about 1 eV may be no barrier at all, since r²SCAN's Fermi level stops near its own conduction edge, which lies up to 0.8 eV below HSE06's."], "caution": "Some of these results are doubtful; see the notes after them.", "work_of_adhesion_J_per_m2": 0.94, "work_to_part_J_per_m2": 0.94, "work_to_part_before_sides_relax_J_per_m2": 1.56, "work_to_part_by_PET_MAD_J_per_m2": 0.67, "given_back_as_sides_relax_J_per_m2": {"film": 0.17, "ceramic": 0.46}, "contact_angle_degrees": 35, "metal_surface_energy_J_per_m2": 0.52, "ceramic_surface_energy_mean_of_both_faces_J_per_m2": 1.59, "first_layer_above_highest_ceramic_atom_angstrom": 1.66, "first_layer_to_nearest_ceramic_atom": {"In–Zn": {"least_angstrom": 2.66, "mean_angstrom": 3.64, "film_atoms": 15, "film_atoms_near_the_least": 4, "near_means_within_angstrom": 0.35}, "In–O": {"least_angstrom": 2.32, "mean_angstrom": 2.99, "film_atoms": 15, "film_atoms_near_the_least": 6, "near_means_within_angstrom": 0.35}, "In–Ga": {"least_angstrom": 3.21, "mean_angstrom": 3.56, "film_atoms": 15, "film_atoms_near_the_least": 10, "near_means_within_angstrom": 0.35}}, "in_the_top_angstrom_of_a_cell_of_the_bare_face": "1 Zn, 8 O and 4 Ga", "area_angstrom2": 138.0, "film_principal_strains": [0.0071, -0.0383], "angle_as_laid_between_film_shortest_in_plane_bond_and_face_shortest_repeat_degrees": 31.0, "k_mesh": [2, 2, 1], "electron_barrier_with_HSE06_edges_eV": 0.51, "ceramic_HSE06_gap_on_its_mesh_eV": 4.47, "barrier_range_over_the_middle_atoms_eV": 0.74, "barrier_definition": "The bulk's HSE06 conduction edge, lined up on the electrostatic potential at the slab's middle atoms, less the slab's r²SCAN+rVV10 Fermi level. The range is the span of those atoms' line-ups. That span is between single sites of a thin, relaxed slab, and isn't the mean's error. In 173 test designs the innermost atoms alone moved the mean by at most about 0.25 eV.", "bulk_HSE06_and_r2SCAN_edges_seconds_on_16_CPUs": 36, "structure_relaxed_by_PET_MAD": {"cell_angstrom": [[0.0, 11.747, 0.0], [-11.747, 0.0, 0.0], [0.0, 0.0, 28.98]], "elements": ["Zn", "Zn", "O", "O", "O", "O", "O", "O", "O", "O", "Ga", "Ga", "Ga", "Ga", "Ga", "Ga", "Ga", "Ga", "O", "O", "O", "O", "O", "O", "O", "O", "Zn", "Zn", "Zn", "Zn", "O", "O", "O", "O", "O", "O", "O", "O", "Ga", "Ga", "Ga", "Ga", "Ga", "Ga", "Ga", "Ga", "O", "O", "O", "O", "O", "O", "O", "O", "Zn", "Zn", "Zn", "Zn", "O", "O", "O", "O", "O", "O", "O", "O", "Ga", "Ga", "Ga", "Ga", "Ga", "Ga", "Ga", "Ga", "O", "O", "O", "O", "O", "O", "O", "O", "Zn", "Zn", "Zn", "Zn", "O", "O", "O", "O", "O", "O", "O", "O", "Ga", "Ga", "Ga", "Ga", "Ga", "Ga", "Ga", "Ga", "O", "O", "O", "O", "O", "O", "O", "O", "Zn", "Zn", "In", "In", "In", "In", "In", "In", "In", "In", "In", "In", "In", "In", "In", "In", "In", "In", "In", "In", "In", "In", "In", "In", "In", "In", "In", "In", "In", "In", "In", "In", "In", "In", "In", "In", "In", "In", "In", "In", "In", "In", "In", "In", "In", "In", "In", "In", "In", "In", "In", "In", "In", "In", "In", "In", "In", "In", "In", "In", "In", "In"], "positions_angstrom": [[-8.845, 7.26, 5.5], [-2.971, 1.386, 5.5], [-0.075, 11.529, 5.812], [-5.949, 5.655, 5.812], [-11.687, 5.662, 5.837], [-5.813, 11.536, 5.837], [-11.698, 8.982, 5.816], [-5.825, 3.109, 5.816], [-0.064, 3.116, 5.792], [-5.938, 8.99, 5.792], [-7.298, 4.307, 5.978], [-1.425, 10.181, 5.978], [-1.386, 4.456, 6.042], [-7.26, 10.33, 6.042], [-10.335, 4.307, 5.982], [-4.461, 10.18, 5.982], [-4.499, 4.455, 6.044], [-10.373, 10.328, 6.044], [-8.822, 5.505, 5.52], [-2.948, 11.378, 5.52], [-2.939, 5.584, 6.001], [-8.812, 11.458, 6.001], [-8.811, 3.104, 6.032], [-2.938, 8.978, 6.032], [-2.947, 3.091, 5.965], [-8.821, 8.965, 5.965], [-0.017, 7.323, 6.826], [-5.89, 1.45, 6.826], [-0.024, 1.449, 6.78], [-5.898, 7.323, 6.78], [-10.124, 4.416, 7.949], [-4.25, 10.29, 7.949], [-4.261, 4.379, 7.982], [-10.135, 10.252, 7.982], [-7.507, 4.427, 7.955], [-1.633, 10.301, 7.955], [-1.622, 4.367, 7.987], [-7.496, 10.241, 7.987], [-8.805, 2.901, 7.93], [-2.932, 8.774, 7.93], [-2.947, 2.924, 8.084], [-8.82, 8.798, 8.084], [-2.933, 5.865, 7.937], [-8.807, 11.738, 7.937], [-8.821, 5.813, 8.22], [-2.947, 11.686, 8.22], [-1.61, 7.318, 8.068], [-7.484, 1.445, 8.068], [-7.514, 7.297, 8.084], [-1.64, 1.424, 8.084], [-4.289, 7.318, 7.998], [-10.163, 1.445, 7.998], [-10.119, 7.296, 8.074], [-4.246, 1.422, 8.074], [0.0, 10.279, 9.057], [-5.874, 4.405, 9.057], [0.0, 4.405, 9.057], [-5.874, 10.279, 9.057], [-2.952, 8.67, 9.988], [-8.832, 2.8, 10.008], [-8.825, 8.646, 10.07], [-2.951, 2.781, 10.068], [-2.956, 6.0, 9.996], [-8.829, 0.135, 10.002], [-8.831, 5.999, 10.144], [-2.947, 0.132, 10.135], [-10.282, 1.466, 9.982], [-4.407, 7.334, 9.977], [-10.297, 7.341, 10.108], [-4.423, 1.471, 10.113], [-1.506, 7.329, 10.036], [-7.375, 1.462, 10.037], [-1.479, 1.48, 10.107], [-7.352, 7.34, 10.107], [-0.011, 8.652, 10.174], [-5.901, 2.784, 10.181], [-11.752, 2.791, 10.188], [-5.873, 8.652, 10.161], [-0.009, 6.014, 10.198], [-5.874, 0.144, 10.182], [-11.758, 0.154, 10.164], [-5.894, 6.02, 10.171], [-8.842, 4.336, 11.281], [-2.919, 10.21, 11.226], [-2.972, 4.425, 11.191], [-8.784, 10.295, 11.174], [-1.359, 7.337, 12.116], [-7.208, 1.463, 12.131], [-1.281, 1.469, 12.158], [-7.145, 7.338, 12.161], [-10.44, 1.447, 12.129], [-4.547, 7.348, 12.096], [-10.507, 7.358, 12.2], [-4.619, 1.456, 12.164], [-11.775, 5.828, 12.116], [-5.897, 11.693, 12.107], [-0.003, 11.698, 12.079], [-5.834, 5.826, 12.086], [-11.782, 8.855, 12.095], [-5.883, 2.977, 12.107], [0.018, 2.968, 12.119], [-5.874, 8.848, 12.084], [-10.494, 4.401, 12.385], [-4.561, 10.256, 12.386], [-10.441, 10.272, 12.333], [-4.601, 4.395, 12.297], [-1.274, 10.276, 12.327], [-7.176, 4.404, 12.4], [-1.331, 4.401, 12.374], [-7.147, 10.271, 12.286], [-2.971, 7.349, 13.291], [-8.819, 1.235, 13.222], [-3.874, 10.156, 14.678], [-6.087, 12.265, 15.512], [-9.605, 10.583, 14.575], [-12.596, 10.475, 15.403], [-4.741, 15.156, 15.407], [-8.746, 14.085, 15.64], [-11.859, 13.708, 15.524], [-14.677, 13.066, 13.76], [-4.84, 18.596, 15.366], [-7.364, 16.629, 14.767], [-10.518, 16.812, 15.176], [-13.681, 16.145, 14.678], [-6.941, 9.209, 15.5], [-8.815, 7.438, 13.749], [-12.903, 19.09, 15.441], [-5.076, 8.415, 18.128], [-7.551, 10.783, 18.117], [-10.543, 9.905, 17.924], [-13.748, 9.149, 18.096], [-6.765, 13.904, 18.117], [-9.991, 13.006, 18.155], [-13.086, 12.287, 18.036], [-4.35, 11.484, 18.031], [-5.939, 16.99, 18.065], [-9.08, 16.244, 18.066], [-12.248, 15.553, 18.102], [-3.549, 14.601, 18.132], [-8.203, 19.293, 17.94], [-11.294, 18.613, 18.054], [-14.565, 17.758, 17.918], [-3.378, 7.984, 20.781], [-5.727, 10.334, 20.781], [-8.86, 9.55, 20.781], [-11.992, 8.767, 20.781], [-4.944, 13.466, 20.781], [-8.076, 12.683, 20.781], [-11.209, 11.9, 20.781], [-14.342, 11.117, 20.781], [-4.161, 16.599, 20.781], [-7.293, 15.816, 20.781], [-10.426, 15.032, 20.781], [-13.558, 14.249, 20.781], [-6.51, 18.948, 20.781], [-9.643, 18.165, 20.781], [-12.775, 17.382, 20.781], [-4.077, 9.862, 23.48], [-6.427, 12.212, 23.48], [-9.559, 11.428, 23.48], [-12.692, 10.645, 23.48], [-5.643, 15.344, 23.48], [-8.776, 14.561, 23.48], [-11.909, 13.778, 23.48], [-3.294, 12.995, 23.48], [-4.86, 18.477, 23.48], [-7.993, 17.694, 23.48], [-11.126, 16.91, 23.48], [-14.258, 16.127, 23.48], [-7.21, 9.079, 23.48], [-10.342, 8.296, 23.48], [-13.475, 19.26, 23.48]]}, "structure_relaxed_by_DFT": {"cell_angstrom": [[0.0, 11.747, 0.0], [-11.747, 0.0, 0.0], [0.0, 0.0, 28.98]], "elements": ["Zn", "Zn", "O", "O", "O", "O", "O", "O", "O", "O", "Ga", "Ga", "Ga", "Ga", "Ga", "Ga", "Ga", "Ga", "O", "O", "O", "O", "O", "O", "O", "O", "Zn", "Zn", "Zn", "Zn", "O", "O", "O", "O", "O", "O", "O", "O", "Ga", "Ga", "Ga", "Ga", "Ga", "Ga", "Ga", "Ga", "O", "O", "O", "O", "O", "O", "O", "O", "Zn", "Zn", "Zn", "Zn", "O", "O", "O", "O", "O", "O", "O", "O", "Ga", "Ga", "Ga", "Ga", "Ga", "Ga", "Ga", "Ga", "O", "O", "O", "O", "O", "O", "O", "O", "Zn", "Zn", "Zn", "Zn", "O", "O", "O", "O", "O", "O", "O", "O", "Ga", "Ga", "Ga", "Ga", "Ga", "Ga", "Ga", "Ga", "O", "O", "O", "O", "O", "O", "O", "O", "Zn", "Zn", "In", "In", "In", "In", "In", "In", "In", "In", "In", "In", "In", "In", "In", "In", "In", "In", "In", "In", "In", "In", "In", "In", "In", "In", "In", "In", "In", "In", "In", "In", "In", "In", "In", "In", "In", "In", "In", "In", "In", "In", "In", "In", "In", "In", "In", "In", "In", "In", "In", "In", "In", "In", "In", "In", "In", "In", "In", "In", "In", "In"], "positions_angstrom": [[-8.845, 7.26, 5.5], [-2.971, 1.386, 5.5], [-0.075, 11.529, 5.812], [-5.949, 5.655, 5.812], [-11.687, 5.662, 5.837], [-5.813, 11.536, 5.837], [-11.698, 8.982, 5.816], [-5.825, 3.109, 5.816], [-0.064, 3.116, 5.792], [-5.938, 8.99, 5.792], [-7.298, 4.307, 5.978], [-1.425, 10.181, 5.978], [-1.386, 4.456, 6.042], [-7.26, 10.33, 6.042], [-10.335, 4.307, 5.982], [-4.461, 10.18, 5.982], [-4.499, 4.455, 6.044], [-10.373, 10.328, 6.044], [-8.822, 5.505, 5.52], [-2.948, 11.378, 5.52], [-2.939, 5.584, 6.001], [-8.812, 11.458, 6.001], [-8.811, 3.104, 6.032], [-2.938, 8.978, 6.032], [-2.947, 3.091, 5.965], [-8.821, 8.965, 5.965], [-0.017, 7.323, 6.826], [-5.89, 1.45, 6.826], [-0.024, 1.449, 6.78], [-5.898, 7.323, 6.78], [-10.124, 4.416, 7.949], [-4.25, 10.29, 7.949], [-4.261, 4.379, 7.982], [-10.135, 10.252, 7.982], [-7.507, 4.427, 7.955], [-1.633, 10.301, 7.955], [-1.622, 4.367, 7.987], [-7.496, 10.241, 7.987], [-8.805, 2.901, 7.93], [-2.932, 8.774, 7.93], [-2.947, 2.924, 8.084], [-8.82, 8.798, 8.084], [-2.933, 5.865, 7.937], [-8.807, 11.738, 7.937], [-8.821, 5.813, 8.22], [-2.947, 11.686, 8.22], [-1.61, 7.318, 8.068], [-7.484, 1.445, 8.068], [-7.514, 7.297, 8.084], [-1.64, 1.424, 8.084], [-4.289, 7.318, 7.998], [-10.163, 1.445, 7.998], [-10.119, 7.296, 8.074], [-4.246, 1.422, 8.074], [0.0, 10.279, 9.057], [-5.874, 4.405, 9.057], [0.0, 4.405, 9.057], [-5.874, 10.279, 9.057], [-2.954, 8.672, 9.96], [-8.832, 2.802, 9.976], [-8.828, 8.648, 10.046], [-2.952, 2.783, 10.047], [-2.957, 5.996, 9.97], [-8.83, 0.13, 9.972], [-8.83, 6.0, 10.122], [-2.949, 0.133, 10.115], [-10.282, 1.465, 10.008], [-4.408, 7.333, 9.997], [-10.298, 7.34, 10.133], [-4.427, 1.472, 10.137], [-1.508, 7.326, 10.048], [-7.374, 1.46, 10.055], [-1.48, 1.48, 10.13], [-7.354, 7.342, 10.13], [-0.015, 8.65, 10.145], [-5.9, 2.789, 10.16], [-11.759, 2.791, 10.167], [-5.877, 8.654, 10.133], [-0.012, 6.011, 10.17], [-5.875, 0.142, 10.17], [-11.764, 0.15, 10.142], [-5.897, 6.02, 10.149], [-8.842, 4.334, 11.272], [-2.934, 10.213, 11.22], [-2.964, 4.427, 11.196], [-8.801, 10.298, 11.173], [-1.372, 7.333, 12.072], [-7.23, 1.472, 12.082], [-1.285, 1.463, 12.13], [-7.151, 7.348, 12.126], [-10.425, 1.441, 12.074], [-4.539, 7.354, 12.051], [-10.508, 7.35, 12.146], [-4.615, 1.468, 12.126], [-11.78, 5.816, 12.101], [-5.905, 11.7, 12.124], [0.0, 11.69, 12.071], [-5.837, 5.835, 12.08], [-11.792, 8.852, 12.082], [-5.894, 2.987, 12.107], [0.017, 2.965, 12.119], [-5.874, 8.858, 12.069], [-10.497, 4.397, 12.317], [-4.568, 10.262, 12.334], [-10.454, 10.262, 12.276], [-4.604, 4.405, 12.25], [-1.284, 10.272, 12.272], [-7.183, 4.416, 12.345], [-1.334, 4.397, 12.337], [-7.155, 10.27, 12.228], [-2.975, 7.408, 13.303], [-8.818, 1.2, 13.244], [-3.796, 10.108, 14.663], [-6.091, 12.322, 15.32], [-9.527, 10.544, 14.569], [-12.541, 10.687, 15.304], [-4.8, 15.207, 15.258], [-8.774, 14.193, 15.597], [-11.856, 13.762, 15.424], [-14.686, 13.095, 13.774], [-4.797, 18.526, 15.376], [-7.435, 16.708, 14.719], [-10.614, 16.933, 15.242], [-13.707, 16.228, 14.698], [-6.788, 9.231, 15.406], [-8.84, 7.492, 13.752], [-12.822, 19.297, 15.377], [-4.98, 8.554, 18.036], [-7.496, 10.823, 18.005], [-10.462, 9.934, 17.747], [-13.648, 9.319, 17.995], [-6.688, 13.945, 17.993], [-9.93, 13.02, 18.088], [-13.062, 12.44, 17.986], [-4.314, 11.62, 17.876], [-5.855, 17.071, 18.011], [-9.006, 16.309, 18.004], [-12.188, 15.611, 18.004], [-3.528, 14.745, 18.003], [-8.117, 19.344, 17.843], [-11.205, 18.704, 17.982], [-14.42, 17.881, 17.907], [-3.393, 7.92, 20.676], [-5.743, 10.27, 20.676], [-8.876, 9.487, 20.676], [-12.008, 8.704, 20.676], [-4.96, 13.402, 20.676], [-8.092, 12.619, 20.676], [-11.225, 11.836, 20.676], [-14.358, 11.053, 20.676], [-4.177, 16.535, 20.676], [-7.309, 15.752, 20.676], [-10.442, 14.969, 20.676], [-13.574, 14.186, 20.676], [-6.526, 18.884, 20.676], [-9.659, 18.101, 20.676], [-12.791, 17.318, 20.676], [-4.093, 9.798, 23.375], [-6.442, 12.148, 23.375], [-9.575, 11.365, 23.375], [-12.708, 10.582, 23.375], [-5.659, 15.28, 23.375], [-8.792, 14.497, 23.375], [-11.924, 13.714, 23.375], [-3.31, 12.931, 23.375], [-4.876, 18.413, 23.375], [-8.009, 17.63, 23.375], [-11.141, 16.847, 23.375], [-14.274, 16.064, 23.375], [-7.226, 9.015, 23.375], [-10.358, 8.232, 23.375], [-13.491, 19.196, 23.375]]}, "notes_on_the_results": {"warnings": ["The first layer's atoms have moved sideways against one another by 0.5 Å in rms, so that layer has turned or rearranged under the rest of the film, and the results are for that structure. In PET-MAD this placing takes 0.67 J/m² to part, against a median of 0.67 for all 16.", "The first layer has been pulled out of shape. For 1 of its 15 In, the nearest atom of the film's other layers is 4.56 Å away, against 3.20 Å as it was laid. Parting the film just behind that layer wasn't calculated.", "The ceramic's top, from which the height is taken, is at its highest Zn, and 0.69 Å above the bare face's. Of the atoms in its outer 1 Å, 2 of 2 Zn have risen by 0.63 to 0.69 Å and 2 of 16 O have sunk by 0.52 to 0.55 Å. The rest have kept their heights within 0.1 Å.", "In every placing that PET-MAD tried, some atom left its layer, so this interface is not abrupt."]}, "run_times": ["search of a film's placings with PET-MAD (172 atoms): 248 s on 16 vCPUs (AMD EPYC).", "r²SCAN+rVV10 relaxation of a slab, 5 runs (60 to 172 atoms): 22 to 2,236 s each on 16 vCPUs (AMD EPYC, Intel Xeon).", "r²SCAN+rVV10 levels of a slab (172 atoms): 245 s on 16 vCPUs (Intel Xeon)."]}